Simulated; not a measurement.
{"formula": "Sc2PtSn", "space_group": "P2_1/m", "property": "Mössbauer parameters", "of": {"nucleus": "119Sn"}, "method": {"name": "r²SCAN", "program": "dft", "known_error": "In our tests its isomer shifts missed 27 measured ones by 0.12 mm/s on average, and its splittings were typically a quarter off, and too large for tin(II)."}, "notes": ["The parameters are for atoms at rest. Velocities are for the γ ray of 23.87 keV. The splitting has the sign of eQVzz, for the excited level's tabulated quadrupole moment Q of −132 mb (Stone, IAEA, INDC(NDS)-0833, 2021).", "The isomer shift is against CaSnO₃ or SnO₂, from the density at the nucleus by a straight line that is fitted to the measured shifts of 27 sites. How well it ranks similar crystals hasn't been tested.", "Spin–orbit coupling is left out, which can move the gradients at and beside Pt and Sn. In our tests it moved some heavy elements' by next to nothing, and Bi's in Bi₂Se₃ by over half."], "values": {"sites": {"Sn": {"isomer_shift_mm_per_s": 1.8, "quadrupole_splitting_mm_per_s": -0.94, "Vzz_1e21_V_per_m2": 11.2, "asymmetry": 0.2, "Vzz_axis": "along c (towards a neighbouring Pt)"}}}, "structure": {"cell": {"a": 5.722, "b": 4.416, "c": 7.112, "beta": 112.17}, "sites": [["Sc", "2e", 0.1679, 0.25, 0.4371], ["Sc", "2e", 0.2564, 0.25, 0.9181], ["Pt", "2e", 0.6489, 0.25, 0.3085], ["Sn", "2e", 0.6956, 0.25, 0.7718]], "relaxed_in": "r²SCAN", "starting_structure": "a calculated one from the Alexandria database"}, "ground_state": {"method": "r²SCAN", "program": "dft", "energy_above_hull_meV_per_atom": 0, "magnetic_order": "none"}, "notes_on_the_results": {"notes": ["By Löwdin's projections, Sn's valence shell holds 1.47 s and 3.47 p electrons, of which the p orbital along the axis of Vzz holds 1.10 electrons, and the two across it 1.19 each on average. These counts move charge from anions to cations, so they compare only between sites with like neighbours, and to about 0.03 electron. In our tests an imbalance of under 0.2 electron followed the gradient poorly. In a few test crystals an s electron was worth about +3.6 mm/s of shift, and a p electron −0.4."]}, "run_times": {"this_property": ["r²SCAN single point with electric field gradients, 2 runs (8 atoms): 16 s (1,134 k-points) and 31 s (2,376 k-points) on 16 vCPUs (AMD EPYC).", "r²SCAN single point (8 atoms, 504 k-points): 13 s on 16 vCPUs (AMD EPYC).", "Together these used 16 vCPU-minutes."]}}